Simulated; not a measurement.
{"formula": "Sc2GaVO6", "space_group": "R3", "property": "orbital make-up of the electronic states", "method": {"name": "r²SCAN+U (U = 1 eV on V), with Löwdin's projections of the states", "program": "our DFT code", "known_error": "In our tests on eleven compounds of Cr to Ni, VASP's U, which acts on other orbitals than our DFT code's, gave the d states 1 to 9 points more of the valence edge, in one made the lowest empty state another band's, and moved the d states' centre up by up to 0.4 eV and the anion's p down by up to 0.6 in the five where those were compared, while another choice of orbitals often changes a share by 10 to 60% of itself."}, "notes": ["Our DFT code projects the states on free atoms' orbitals, made orthogonal by Löwdin's method, and our own script averages over energy, so counts and shares are approximate.", "A shell's centre is the mean energy of the middle 80% of its filled states, over all its element's atoms, and its marks are the means around their 10% and 90% points. Its count includes its share of the bonds, so a formally empty shell has one too.", "What a shell has below the lowest energy that is counted, as in the 2s bands of N, O and F, is left out, so its count can be short.", "Energies are from the valence-band top, and states are counted down to −12 eV, or −17 for Ga 4s. A shell may have gaps between its marks, so its centre is a mean and needn't be a level. Weight in a distant band can pull a mark far out, and the centre too.", "The U lowers the filled states of the shell that it acts on and raises the empty ones, so these figures depend on its size.", "The shares of the highest filled and the lowest empty state are means over any states that are degenerate with them. Those within 0.3 eV can differ, since a flatter band nearby can outweigh that state.", "The rest of the states lies in shells that aren't named, such as most elements' outer s, or in no orbital, as between the atoms. Most metals' empty p shells aren't projected on, so their neighbours' counts and shares take in part of that weight.", "The d shell of Sc is wide enough to take in part of the neighbours' states, so its weight in the filled states can be too high.", "The remaining notes are on the crystal's structure and ground state.", "In our tests on oxides, the gap in r²SCAN with a U missed measured ones by 0.5 eV on average, and was about as often too wide as too narrow.", "r²SCAN+U can choose the wrong magnetic order, or give one to a crystal that really has none."], "caution": "The crystal's structure or ground state is in some doubt; see the notes after the results.", "values": {"filled_shells": {"Sc 3d": {"electrons_per_atom": 1.2, "centre_eV": -4.36, "lower_mark_eV": -6.2, "upper_mark_eV": -2.7}, "Ga 4s": {"electrons_per_atom": 0.5, "centre_eV": -7.44, "lower_mark_eV": -7.7, "upper_mark_eV": -5.0}, "Ga 4p": {"electrons_per_atom": 0.7, "centre_eV": -5.42, "lower_mark_eV": -6.1, "upper_mark_eV": -3.5}, "V 3d": {"electrons_per_atom": 3.1, "centre_eV": -2.21, "lower_mark_eV": -5.5, "upper_mark_eV": 0.0}, "O 2p": {"electrons_per_atom": 5.0, "centre_eV": -3.9, "lower_mark_eV": -6.0, "upper_mark_eV": -2.4}}, "shares_within_0.3_eV_of_the_valence_band_top_percent": {"V 3d": 74, "O 2p": 21, "Sc 3d": 3, "Ga 4p": 1, "Ga 4s": 1, "the rest": 2}, "shares_within_0.3_eV_of_the_conduction_band_bottom_percent": {"V 3d": 79, "O 2p": 11, "Sc 3d": 7, "the rest": 2}, "shares_of_the_highest_filled_state_percent": {"V 3d": 73, "O 2p": 22, "Sc 3d": 3, "the rest": 2}, "shares_of_the_lowest_empty_state_percent": {"V 3d": 77, "Sc 3d": 11, "O 2p": 11, "the rest": 1}}, "structure": {"cell": {"a": 5.184, "c": 13.832}, "sites": [["Sc", "3a", 0, 0, 0], ["Sc", "3a", 0, 0, 0.4965], ["Ga", "3a", 0, 0, 0.2111], ["V", "3a", 0, 0, 0.7082], ["O", "9b", 0.0447, 0.3528, 0.2752], ["O", "9b", 0.0463, 0.6887, 0.7763]], "relaxed_in": "r²SCAN+U (U = 1 eV on V)", "starting_structure": "a calculated one from the Alexandria database"}, "ground_state": {"method": "r²SCAN+U", "program": "our DFT code", "energy_above_hull_meV_per_atom": 52, "magnetic_order": "antiferromagnetic"}, "notes_on_the_results": {"notes": ["The remaining notes are on the crystal's structure and ground state.", "The electrons with a U may settle in several states, and this is the lowest that a search found in this cell."]}, "run_times": {"this_property": ["Our DFT code, r²SCAN+U single point with density of states (20 atoms, 100 k-points, 880-point k-mesh for the density of states, spin-polarised): 4.1 min on 16 vCPUs (AMD EPYC)."]}}